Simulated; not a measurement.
{"material": "Ag/Nb", "family": "boundaries between two metals", "design": {"metal": "Ag", "partner": "Nb"}, "subject": "The boundary between the closest-packed planes of two metals", "method": "The DFT code: r²SCAN with PAW at 420 eV and Gaussian smearing of 0.2 eV, extrapolated to none, with Fe, Co and Ni ferromagnetic. A periodic stack has five closest-packed layers of each metal, in the smallest cell of any rotation that matches within 3%, or else 5%. The learned potential PET-OMat picks the best of 16 translations and sets the stack's period, and DFT then relaxes the atoms. Co is fcc. The clean faces are slabs of eight layers.", "check_against_measurements": {"summary": "Seven pairs were compared with values from hot multilayers and particles: Ag/Ni (0.76 J/m² for epitaxial layers, Josell 1993, or 0.44, Lewis 2000, while ours is turned by 30°), Ag/Co and Ag/Fe (An 2002 and 2003), Al/Pb (Shi 2002), Cu/Co (Watanabe 2008), Cu/Fe (0.52 to 3.3, Monzen 2002 and others) and Cu/Mo (only the geometric mean of an estimate of 0.5 to 2.0, Yeom 2024). The change between two pairs was 0.19 J/m² off, against 0.51 for predicting no change, but for the two pairs that were measured lowest, ours were 4.0 and 2.1 times the values for the same planes. No pair with Au or an hcp metal was checked, and nor was the work of separation.", "properties": {"energy of the boundary between the two metals": {"bar": "missed, with an error of 0.58 in the logarithm of the ratio between two pairs, against a bar of 0.45 and 1.07 for predicting no change, though it met an easier bar of 0.30 J/m² in their difference", "least_change_taken_as_resolved": "0.3 J/m²"}}}, "limits": "The boundary is abrupt, clean and at 0 K, and whether the two metals would mix or react there isn't tested. Its rotation is the one that gives a small cell, which needn't be the lowest in energy, and a real film may choose another. The result is the mean of the stack's two boundaries.", "values": [{"property": "energy of the boundary between the two metals", "value": 0.723, "unit": "J/m²"}, {"property": "work of separation", "value": 2.399, "unit": "J/m²"}], "report": "Ag is fcc, with neighbours 2.903 Å apart in its (111) plane, whose clean face costs 0.91 J/m².\nNb is bcc, with neighbours 2.861 Å apart in its (110) plane, whose clean face costs 2.21 J/m².\nThe joint's cell sets 15 Ag against 14 Nb in each of five layers. To fit, their closest-packed rows are turned 11° apart, and they share a mismatch of 1.7%. The learned potential PET-OMat found and first relaxed its structure, and r²SCAN in the DFT code relaxed its atoms further if its forces asked for that. The stack's period is the potential's, and DFT's stress corrects the energy for it.\nAt 0 K the boundary costs 0.72 J/m² over the equally strained crystals. Parting it into the two unstrained, clean faces takes 2.40 J/m².", "cells": [{"cell": "periodic stack of the two metals", "k_mesh": [4, 3, 2], "energy_eV": -889739.4484203107, "stress_GPa": [[0.6113, -0.9527, 0.0344], [-0.9527, -0.6749, -0.0266], [0.0344, -0.0266, -0.4993]], "total_site_moment_bohr_magnetons": 0.0, "start_made_by": "relaxation in the learned potential PET-OMat", "start_angstrom": {"symbols": ["Ag", "Ag", "Ag", "Ag", "Ag", "Ag", "Ag", "Ag", "Ag", "Ag", "Ag", "Ag", "Ag", "Ag", "Ag", "Ag", "Ag", "Ag", "Ag", "Ag", "Ag", "Ag", "Ag", "Ag", "Ag", "Ag", "Ag", "Ag", "Ag", "Ag", "Ag", "Ag", "Ag", "Ag", "Ag", "Ag", "Ag", "Ag", "Ag", "Ag", "Ag", "Ag", "Ag", "Ag", "Ag", "Ag", "Ag", "Ag", "Ag", "Ag", "Ag", "Ag", "Ag", "Ag", "Ag", "Ag", "Ag", "Ag", "Ag", "Ag", "Ag", "Ag", "Ag", "Ag", "Ag", "Ag", "Ag", "Ag", "Ag", "Ag", "Ag", "Ag", "Ag", "Ag", "Ag", "Nb", "Nb", "Nb", "Nb", "Nb", "Nb", "Nb", "Nb", "Nb", "Nb", "Nb", "Nb", "Nb", "Nb", "Nb", "Nb", "Nb", "Nb", "Nb", "Nb", "Nb", "Nb", "Nb", "Nb", "Nb", "Nb", "Nb", "Nb", "Nb", "Nb", "Nb", "Nb", "Nb", "Nb", "Nb", "Nb", "Nb", "Nb", "Nb", "Nb", "Nb", "Nb", "Nb", "Nb", "Nb", "Nb", "Nb", "Nb", "Nb", "Nb", "Nb", "Nb", "Nb", "Nb", "Nb", "Nb", "Nb", "Nb", "Nb", "Nb", "Nb", "Nb", "Nb", "Nb", "Nb", "Nb", "Nb", "Nb", "Nb", "Nb"], "cell": [[8.64491, 0.0, 0.0], [1.520283, 12.577477, 0.0], [-1.539692, -3.096612, 23.678685]], "positions": [[8.767007, 4.7854, -0.037447], [7.136614, 3.503139, 2.267561], [5.729958, 2.567971, 4.579479], [8.704099, 4.18573, 7.165739], [7.552648, 2.915309, 9.598014], [7.899222, 2.321111, -0.143106], [5.762011, 0.901704, 2.213247], [4.280739, 0.021758, 4.611443], [7.167078, 1.707624, 7.049588], [3.982586, 0.455337, 9.404618], [7.019022, -0.170764, -0.127019], [4.356009, -1.670134, 2.28428], [2.857829, -2.490075, 4.783056], [5.646041, -0.785935, 7.106004], [3.043721, -1.967135, 9.519529], [7.588653, 9.890169, -0.088489], [7.246592, 8.465423, 2.421726], [5.807531, 7.578768, 4.806894], [8.641367, 9.27621, 7.26139], [6.490559, 7.851602, 9.618284], [6.827531, 7.271527, -0.12863], [5.705847, 5.987925, 2.309188], [4.324039, 5.080458, 4.690911], [7.26699, 6.67257, 7.209925], [5.622135, 5.383218, 9.515853], [5.88763, 4.703506, -0.200157], [4.266706, 3.44709, 2.210522], [2.837113, 2.584499, 4.595278], [5.823363, 4.165236, 7.016289], [4.664432, 2.961545, 9.395766], [4.965433, 2.158624, -0.250936], [2.894129, 0.855575, 2.248858], [1.382974, 0.082925, 4.683426], [4.295614, 1.708152, 6.887603], [1.107479, 0.541479, 9.596213], [4.046339, -0.381462, -0.209747], [1.479954, -1.662105, 2.430522], [-0.040359, -2.427393, 4.855639], [2.7659, -0.745048, 7.032445], [0.172861, -2.015879, 9.677037], [4.636301, 9.63526, -0.129313], [4.343393, 8.424796, 2.424071], [2.92607, 7.587476, 4.874958], [5.758575, 9.256991, 7.201813], [3.713465, 8.145584, 9.599317], [3.882964, 7.018351, -0.081866], [2.808052, 5.960554, 2.380909], [1.440035, 5.09259, 4.783245], [4.388978, 6.711251, 7.194189], [2.826727, 5.660956, 9.573912], [2.920534, 4.505773, -0.107437], [1.370918, 3.460094, 2.275456], [-0.044157, 2.594752, 4.665275], [2.95573, 4.209194, 7.088], [1.85131, 3.157675, 9.544787], [2.03123, 2.018746, -0.132893], [0.000876, 0.915971, 2.26946], [-1.49244, 0.066583, 4.687395], [1.424874, 1.74578, 7.042455], [-1.84491, 0.292618, 9.558204], [1.168689, -0.442289, -0.053523], [-1.399143, -1.618742, 2.360838], [-2.911846, -2.470741, 4.781681], [-0.110413, -0.733513, 7.179616], [-2.802226, -2.225956, 9.599801], [1.761042, 9.709811, 0.062958], [1.472437, 8.46064, 2.582708], [0.032553, 7.606779, 4.896255], [2.864049, 9.319111, 7.219192], [0.783323, 8.019554, 9.721518], [1.064558, 7.209968, 0.075112], [-0.059498, 6.005685, 2.465198], [-1.441131, 5.086722, 4.740314], [1.492853, 6.728958, 7.261578], [-0.139735, 5.477241, 9.672292], [8.777494, 10.270956, 12.078316], [9.44338, 8.037146, 14.298745], [8.784085, 10.292769, 16.595567], [9.448663, 8.024259, 18.919801], [8.798346, 10.297293, 21.159619], [11.032575, 8.5279, 12.080792], [11.700857, 6.223316, 14.249096], [11.046271, 8.479567, 16.580881], [11.701703, 6.230265, 18.896046], [11.045784, 8.438539, 21.120879], [5.576652, 9.374944, 11.990297], [6.24193, 7.127797, 14.257218], [5.595003, 9.385046, 16.554835], [6.261444, 7.127797, 18.899459], [5.597551, 9.40595, 21.071889], [7.841917, 7.553111, 12.09151], [8.496861, 5.324107, 14.282778], [7.852436, 7.578737, 16.596518], [8.511699, 5.34486, 18.944579], [7.856132, 7.625194, 21.198841], [10.087208, 5.809039, 12.064384], [10.748329, 3.534119, 14.239311], [10.106504, 5.779615, 16.593535], [10.756926, 3.561845, 18.910813], [10.093403, 5.746157, 21.213267], [4.646922, 6.685153, 11.981867], [5.294823, 4.425153, 14.224124], [4.660012, 6.67688, 16.555226], [5.320522, 4.456264, 18.895696], [4.652681, 6.695009, 21.11175], [6.886903, 4.841096, 12.026706], [7.539265, 2.641589, 14.255799], [6.907718, 4.887359, 16.585767], [7.565676, 2.672126, 18.927918], [6.934176, 4.952932, 21.213385], [9.124856, 3.099167, 12.031743], [9.802125, 0.867493, 14.253498], [9.153132, 3.103677, 16.598713], [9.8047, 0.873553, 18.90111], [9.165211, 3.076377, 21.21292], [3.690165, 4.015043, 11.937436], [4.347377, 1.752267, 14.204837], [3.709558, 3.994936, 16.552138], [4.36448, 1.773917, 18.869247], [3.729676, 3.998038, 21.116104], [5.919643, 2.144144, 11.937572], [6.596611, -0.028784, 14.251789], [5.954523, 2.212794, 16.566766], [6.61778, -0.029053, 18.894443], [5.972184, 2.256598, 21.128478], [8.200669, 0.404063, 12.036398], [8.858911, -1.822007, 14.28513], [8.200426, 0.422715, 16.595662], [8.862848, -1.843035, 18.895842], [8.210211, 0.406892, 21.170931], [2.760347, 1.348145, 11.93168], [3.408973, -0.925936, 14.229386], [2.755297, 1.319431, 16.556292], [3.416475, -0.93812, 18.851796], [2.771314, 1.286979, 21.084689], [4.998393, -0.529189, 11.952787], [5.658905, -2.728464, 14.264112], [5.00733, -0.478127, 16.554373], [5.678576, -2.749549, 18.886537], [5.016868, -0.454292, 21.061399], [1.808101, -1.340442, 12.02533], [2.475683, -3.635904, 14.253165], [1.81327, -1.379946, 16.567421], [2.478599, -3.656286, 18.864692], [1.824692, -1.429638, 21.066641]]}, "relaxed_by_dft_angstrom": {"symbols": ["Ag", "Ag", "Ag", "Ag", "Ag", "Ag", "Ag", "Ag", "Ag", "Ag", "Ag", "Ag", "Ag", "Ag", "Ag", "Ag", "Ag", "Ag", "Ag", "Ag", "Ag", "Ag", "Ag", "Ag", "Ag", "Ag", "Ag", "Ag", "Ag", "Ag", "Ag", "Ag", "Ag", "Ag", "Ag", "Ag", "Ag", "Ag", "Ag", "Ag", "Ag", "Ag", "Ag", "Ag", "Ag", "Ag", "Ag", "Ag", "Ag", "Ag", "Ag", "Ag", "Ag", "Ag", "Ag", "Ag", "Ag", "Ag", "Ag", "Ag", "Ag", "Ag", "Ag", "Ag", "Ag", "Ag", "Ag", "Ag", "Ag", "Ag", "Ag", "Ag", "Ag", "Ag", "Ag", "Nb", "Nb", "Nb", "Nb", "Nb", "Nb", "Nb", "Nb", "Nb", "Nb", "Nb", "Nb", "Nb", "Nb", "Nb", "Nb", "Nb", "Nb", "Nb", "Nb", "Nb", "Nb", "Nb", "Nb", "Nb", "Nb", "Nb", "Nb", "Nb", "Nb", "Nb", "Nb", "Nb", "Nb", "Nb", "Nb", "Nb", "Nb", "Nb", "Nb", "Nb", "Nb", "Nb", "Nb", "Nb", "Nb", "Nb", "Nb", "Nb", "Nb", "Nb", "Nb", "Nb", "Nb", "Nb", "Nb", "Nb", "Nb", "Nb", "Nb", "Nb", "Nb", "Nb", "Nb", "Nb", "Nb", "Nb", "Nb", "Nb", "Nb"], "cell": [[8.64491, 0.0, 0.0], [1.520283, 12.577477, 0.0], [-1.539692, -3.096612, 23.678685]], "positions": [[8.757006, 4.798954, -0.019262], [7.129934, 3.502836, 2.286446], [5.727599, 2.567492, 4.589337], [8.698347, 4.180931, 7.138057], [7.542226, 2.906228, 9.560724], [7.894034, 2.335938, -0.111086], [5.758852, 0.893449, 2.235719], [4.280943, 0.024425, 4.623989], [7.163684, 1.708143, 7.031979], [4.009641, 0.452584, 9.388475], [7.029405, -0.160907, -0.096172], [4.351682, -1.679597, 2.313967], [2.859357, -2.485588, 4.789528], [5.645476, -0.777809, 7.098427], [3.041416, -1.950707, 9.498724], [7.56829, 9.908672, -0.052318], [7.247611, 8.46419, 2.441028], [5.810673, 7.583828, 4.818034], [8.644938, 9.283919, 7.234998], [6.494877, 7.833424, 9.584834], [6.844743, 7.275075, -0.087282], [5.709846, 5.991868, 2.338081], [4.326043, 5.082907, 4.701935], [7.275635, 6.671908, 7.189012], [5.632951, 5.366989, 9.498487], [5.882064, 4.705949, -0.15047], [4.26597, 3.450007, 2.235575], [2.834199, 2.584882, 4.595986], [5.822477, 4.162311, 7.011091], [4.645404, 2.963912, 9.382762], [4.959562, 2.156055, -0.199419], [2.897086, 0.848744, 2.266025], [1.382299, 0.079959, 4.674629], [4.288647, 1.715875, 6.887073], [1.126275, 0.557609, 9.559102], [4.052907, -0.393342, -0.163326], [1.479921, -1.674927, 2.435475], [-0.039295, -2.428456, 4.843037], [2.763134, -0.731639, 7.02657], [0.174571, -2.004225, 9.630996], [4.620732, 9.622201, -0.090757], [4.347949, 8.419159, 2.445219], [2.929871, 7.587032, 4.874434], [5.759013, 9.266617, 7.19896], [3.719764, 8.165162, 9.569209], [3.904019, 6.991857, -0.044423], [2.811402, 5.957519, 2.397067], [1.437978, 5.088812, 4.773421], [4.397946, 6.713681, 7.192176], [2.837085, 5.681731, 9.544911], [2.910366, 4.490698, -0.074381], [1.363777, 3.458007, 2.28063], [-0.047367, 2.58877, 4.653927], [2.951486, 4.214327, 7.076031], [1.835985, 3.186866, 9.511422], [2.024683, 2.004436, -0.101864], [0.000726, 0.906435, 2.270098], [-1.492821, 0.064376, 4.682201], [1.418504, 1.752433, 7.0216], [-1.8219, 0.268097, 9.526034], [1.180573, -0.459355, -0.034579], [-1.402864, -1.626557, 2.371511], [-2.910943, -2.467813, 4.787123], [-0.108778, -0.723716, 7.152116], [-2.804763, -2.243637, 9.568321], [1.735074, 9.712327, 0.078526], [1.477314, 8.455118, 2.583563], [0.035757, 7.606438, 4.884129], [2.862321, 9.326052, 7.200282], [0.7897, 8.023605, 9.669614], [1.091623, 7.203181, 0.092662], [-0.059425, 6.007854, 2.469046], [-1.440904, 5.085981, 4.739688], [1.494505, 6.726049, 7.235927], [-0.132303, 5.47384, 9.62398], [8.788988, 10.270399, 12.041184], [9.444612, 8.035597, 14.310426], [8.785091, 10.291746, 16.593223], [9.445306, 8.024662, 18.910459], [8.792676, 10.302991, 21.182034], [11.027189, 8.538294, 12.043487], [11.696969, 6.234345, 14.260888], [11.042767, 8.479134, 16.582647], [11.696276, 6.226959, 18.884185], [11.05573, 8.425811, 21.147354], [5.584801, 9.3696, 11.966768], [6.243538, 7.127174, 14.266088], [5.591189, 9.383677, 16.556688], [6.256844, 7.133094, 18.883077], [5.58822, 9.407561, 21.107188], [7.856791, 7.54829, 12.051437], [8.494878, 5.326099, 14.296656], [7.849862, 7.580628, 16.596552], [8.509514, 5.34088, 18.933782], [7.847515, 7.635958, 21.207181], [10.081134, 5.814245, 12.029191], [10.744853, 3.544029, 14.254961], [10.099937, 5.77745, 16.596254], [10.756451, 3.553343, 18.893966], [10.100861, 5.72993, 21.233352], [4.651642, 6.693064, 11.959674], [5.293406, 4.431832, 14.236745], [4.654352, 6.680661, 16.559592], [5.321166, 4.457189, 18.88111], [4.646841, 6.693952, 21.141637], [6.903327, 4.835492, 11.998883], [7.535398, 2.639777, 14.269651], [6.904063, 4.887643, 16.586756], [7.563271, 2.665784, 18.914857], [6.924905, 4.963855, 21.232908], [9.119748, 3.101108, 12.003399], [9.805204, 0.870208, 14.263582], [9.14889, 3.097843, 16.59532], [9.804667, 0.864201, 18.888447], [9.169478, 3.062517, 21.222642], [3.688128, 4.033016, 11.928185], [4.346533, 1.755837, 14.216001], [3.706806, 3.998733, 16.55409], [4.362444, 1.772388, 18.854], [3.73626, 3.998407, 21.146913], [5.932198, 2.134021, 11.92011], [6.599604, -0.035798, 14.267297], [5.951864, 2.209594, 16.564157], [6.613419, -0.028493, 18.885227], [5.955678, 2.264818, 21.156146], [8.20945, 0.405908, 12.007152], [8.862445, -1.826283, 14.295971], [8.201365, 0.416525, 16.590265], [8.860399, -1.84593, 18.889035], [8.206196, 0.402345, 21.191188], [2.756392, 1.36691, 11.912693], [3.411033, -0.927333, 14.238337], [2.755885, 1.320009, 16.552268], [3.412486, -0.936436, 18.838754], [2.776378, 1.286518, 21.121024], [5.010142, -0.540045, 11.942695], [5.663609, -2.737521, 14.275387], [5.00609, -0.482685, 16.553837], [5.672666, -2.741607, 18.874986], [5.000783, -0.446855, 21.099416], [1.80218, -1.327135, 11.997749], [2.476034, -3.632999, 14.259737], [1.813333, -1.380785, 16.565748], [2.474085, -3.652928, 18.852129], [1.830441, -1.43744, 21.103224]]}}], "run_times": ["r²SCAN equation of state in the DFT code, 2 runs (1 atoms): 14 to 15 s each on 16 vCPUs (Intel Xeon).", "search for the joint's structure with the learned potential PET-OMat (145 atoms): 159 s on 16 vCPUs (AMD EPYC).", "r²SCAN relaxation (145 atoms): 499 s on 60 vCPUs (Intel Xeon).", "r²SCAN energy of the strained crystal, 4 runs (1 atoms): 19 to 142 s each on 16 vCPUs (AMD EPYC, Intel Xeon).", "r²SCAN relaxation, 2 runs (8 atoms): 14 to 29 s each on 16 vCPUs (AMD EPYC, Intel Xeon)."]}